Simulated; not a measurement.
{"film": "Ir", "face": "Ir(111)", "precursor": "Ir(EtCp)(CO)2", "co_reactants": ["CH3CH2OH"], "abbreviations": {"EtCpH": "1-ethylcyclopentadiene, C7H10", "EtCp": "ethylcyclopentadienyl, C7H9"}, "about": "A calculated cycle of thermal atomic layer deposition (ALD), in growth on one face of the film itself, so it says nothing of nucleation on another material. Its values are calculated, and use a measurement only where they say so. The precursor and the process may never have been tried, and volatility wasn't calculated. * marks an adsorbed species, (g) a gas and (s) a solid. Formulas show which atoms are joined, and no multiple bonds.", "caveat": "In rev-vdW-DF2's tests of this slab with Cl, CO and an adatom, a finer k-mesh than the energies' moved an energy of adsorption by up to 0.02 eV (1.0%), a wider cell (where the site was the same) by 0.05 eV (2.3%), and more held layers by 0.06 eV (2.9%), where the percentages are of those energies' mean size.", "series": ["Thermal ALD on Ir(111) with CH3CH2OH, in which the metal's precursor changes", "Thermal ALD on Ir(111) from Ir(EtCp)(CO)2, in which the co-reactant changes", "Thermal ALD from Ir(EtCp)(CO)2 and CH3CH2OH, in which the film or its face changes"], "conditions": "Ir(EtCp)(CO)2 at 10 Pa for 2 s, then CH3CH2OH at 100 Pa for 10 s, each followed by 5 s in vacuum.", "method": {"slab": "The slab was cut from the crystal at rev-vdW-DF2's lattice (a = 3.859 Å), and is 11.1 Å thick, with its lowest 67% of atoms held.", "dft": "Plane-wave PAW DFT in our DFT code. Each adsorbed fragment and each step was calculated alone on a slab about 11 to 14 Å wide. Learned potentials proposed poses and paths, and rev-vdW-DF2 gave the structures and the adsorbates' harmonic vibrations. r²SCAN+rVV10, optB88-vdW and RPBE are single points on those. optB88-vdW is close kin to rev-vdW-DF2, so their agreement shows little. RPBE has no dispersion, and can leave a molecule unbound on those structures, which acts as a false barrier to its landing, so its kinetics means little for bulky precursors.", "network": "The steps were listed by rule: the loss of each ligand, the scissions of small fragments, chosen transfers of H and of ligands, and the ways to volatile products. A step outside that list may be faster. A metal complex or silane that any of our cycles doses is taken only in the pose in which it lands, even where a step makes it on the face. Some have a form that is lower by 0.2 to about 2 eV, so such a step can be far too slow. A larger ligand breaks down only by the one or two routes that a rough search with the learned potential PET-MAD found easiest, and takes H in one order. That choice matters: for one Ru precursor, adding other cycles' carbon fragments cut the growth 7 to 600 times, and the precursor's own deposition thousands of times.", "rates": "Harmonic transition-state theory, on the adsorbates' own modes less a saddle's lowest, with those under 50 cm⁻¹ raised to that, and ideal gases with their full entropy. There's no tunnelling, and equivalent paths count once. Diffusion and a molecule's landing in its adsorbed state are assumed to have no barrier. An atom joins or leaves a solid, with no barrier, as a bare adatom. On a flat face a lone one usually lies well above the solid, so the last ligand may leave more easily at a real step or island. A metal atom can also do so with one of the face's O, as at a kink, and in a further run with one halogen. Either can give etching, which may or may not be real. Where DFT's layers of a compound film's own elements, or of Al or Zn, gather into islands, atoms also pass straight between those and the solids, which can speed etching as well as growth, though a step's values are a lone adatom's. Other atoms first have to leave theirs.", "simulation": "Our own mean-field rate equations, with 15 sites a nm² and nothing fitted to measurements, ran from the clean face for up to 100 cycles. Residues can go on building up for thousands, so even a growth that isn't marked as still changing may later fall, or stop. By-products never return, one with a metal, Si or B but no C or H leaves no faster than its vapour pressure in that functional allows (where it isn't also a reactant, and the calculated solids and 100 Pa of O2 can make it up; RPBE's is often many powers of ten above the others', and can give false etching), and the face keeps its structure. In a cycle, residues stay on top and block the face, and a solid that their chemical potentials favour is only noted. The precursor was also run by itself, on the steps that all its cycles on this face share, and once more with its metal's carbides, nitrides, oxides and phosphides free to grow and one atomic layer of the film within reach. Any carbon of its own can also become graphite, with no barrier, in a third such run, and in no other. In those three its own O, and its N except on a nitride, are crowded as its other fragments are. No other solid has a surface of its own, so the model can miss the growth of an oxide that ends a real window. The cycles ended sooner only where they repeated exactly, or were very slow to integrate. Any others are marked as still changing if their deposit varied by over 5% plus 0.005 atoms a nm² in the last 30, unless they swing. A swing's mean can depend on the time steps. Bare foreign adatoms that are under 1e-20 a site name no solid, unless the face also holds islands of them, or bare carbon chains.", "crowding": "A fragment's binding weakens as in DFT's layers of it, or of one with the same two or more atoms other than H, and steeply beyond the densest, which a small cell can make too sharp for a large ligand. Any other, and NH3, is raised by the layer's spreading pressure times its van der Waals footprint, and if it's volatile by at most its binding. Any attraction in DFT's layers is left out, unless single atoms gather into islands. A gas with a calculated vapour pressure counts as volatile above 1e-4 Pa, a sharp switch that can itself start or stop the growth. Only this cycle's own layers lend their curves, so another cycle on this face may crowd the same fragment differently. A molecule that may lie on top of the layer takes almost no room, so one that evaporates slowly can pile up past a layer. A metal complex's saddle is raised as its reactants are, and any other by the mean of its two sides. There are no hydrogen bonds between unlike species, so NH3 and H2O are hindered too much. In 5678 of our rev-vdW-DF2 calculations of a fragment or a saddle in a layer of another, made after this rule was chosen, the mean rise was 0.52 eV, and 0.80 eV by this rule, whose mean error was 0.50 eV (77% of the rises' mean size). 40% of those layers were of O, CO, Cl or F, and 75% on pure metals. A full layer can jam, since a step's products need their whole size in it, which can give a false lack of growth. Growth can be very sensitive to those sizes: making one residue 7% smaller cut one cycle's a hundredfold, and giving fragments that differ only in H their own sizes, in place of one, moved some onsets by over 200 K, in several functionals alike. The model also assumes that H crowds only H, that bare metal atoms crowd only each other, that a co-reactant's own O, N, halogen, Si, B, Al or Zn species crowd only each other (but for O beside a halide or oxide precursor), and that all the rest crowd each other. In DFT's layers those groups do crowd each other. The assumption stands in for a real layer's defects and for reactions on top of it, so the groups' amounts can add up to more than a real face holds. One further run has a single group. Where a layer was calculated in two cells, and its lone fragment binds more strongly in the wider one than in the narrower, that gain counts as part of the crowding here, also for the fragments that take its curve, and so isn't in the printed steps."}, "checks_against_measurements": ["This model missed our pass mark against published processes (70% of each outcome right, and temperatures within 50 K, better than guessing their median and 75% in order). So did an earlier version, whose cases guided its changes. It ran at its own doses, on flat faces, and is fitted to no case, but wasn't built blind to any. Growth counted, self-limited or not, at any temperature that the paper tried, unless one foreign solid stayed favoured. The figures are rev-vdW-DF2's. Its new cases are too few for a pass. Of 6 processes that grew the metal, it grew it in 3, but all of those are just old cases with one more dose. In 6 that grew an oxide or a nitride, it grew no metal, but nothing else either. For 7 precursors, its temperatures of decomposition were a mean 219 K from the published ones (42% of the absolute temperature; +162 K with its sign), or 120 K (23%; +40 K) if their carbon can become graphite, against 85 K for guessing their median. Many of the published ones are only upper bounds, and one is disputed. On the old cases, which are no test of the changes, it grew the metal in 19 of the 24 that did (RPBE in 4, and rev-vdW-DF2 in 2 if every adsorbate crowds every other), and wrongly in 3 of the 11 that didn't. It was off by 78 K (16%; +58 K) in 18 lowest reported temperatures of growth, against 47 K for guessing, and by 267 K (50%; +255 K) in 8 of decomposition, or 126 K (24%; +37 K) with graphite, against 86 K. Temperatures outside 50 to 650 °C count as those ends, and without graphite 9 of the 15 precursors didn't decompose below 650 °C. Most of the processes that grew the metal burn the ligands of Ru, Rh or Ir, and none confirms the model's growth from a chloride, or of a silicide or an aluminide.", "Against the tabulated enthalpies of 26 whole reactions of 12 precursors (halides, carbonyls and RuO₄), for each molecule of precursor, the mean absolute error was 1.57 eV (47% of the mean size) in rev-vdW-DF2, 1.59 (47%) in r²SCAN+rVV10, 1.94 (57%) in optB88-vdW and 1.76 (52%) in RPBE. Every one was too far uphill in every method, so the methods' spread doesn't show this error. VASP repeated three of them in all but RPBE, and was a further 0.05 to 0.36 eV uphill (2% to 13% of the error). In rev-vdW-DF2, 93 differences between them of over 0.3 eV (5.1 on average) were 15% off, and 95% had the right sign. So rev-vdW-DF2 missed our pass mark (0.5 eV and 15%). For 3 that burn two precursors' ligands, the mean absolute error was 5.53 eV (8.9% of the mean size) in rev-vdW-DF2, 4.46 (7.1%) in r²SCAN+rVV10, 5.67 (9.1%) in optB88-vdW and 4.88 (7.8%) in RPBE. So rev-vdW-DF2 missed our pass mark (the same).", "Against 15 barriers of small molecules on Ru, Rh, Ir and NiAl, derived from measurements (three are those of functionals that match molecular beams, one of them RPBE), the mean absolute error was 0.41 eV (46% of the mean size) in rev-vdW-DF2, 0.50 (55%) in r²SCAN+rVV10, 0.35 (39%) in optB88-vdW and 0.16 (18%) in RPBE. On average rev-vdW-DF2 put the 7 from the gas 0.56 eV (77%) too low, the 5 splittings on the surface 0.29 eV (31%) too low and the 3 recombinations 0.28 eV (22%) too high. In rev-vdW-DF2, 29 differences between them of over 0.2 eV (0.87 on average) were 58% off, and 86% had the right sign. So rev-vdW-DF2 missed our pass mark (0.2 eV and 25%, with differences under 50% off and 85% right in sign). RPBE met it. Trends between faces are barely tested. No measured case had a halogen, a precursor or a large ligand, or was on Mo or a silicide.", "Against 9 binding energies of H, O and small molecules on Ru, Rh and Ir, derived from measurements, the mean absolute error was 0.33 eV (29% of the mean size) in rev-vdW-DF2, 0.49 (43%) in r²SCAN+rVV10, 0.33 (29%) in optB88-vdW and 0.29 (25%) in RPBE. In rev-vdW-DF2, all of them were too strong. RPBE's error is mostly that of NH₃ and two alkanes, which it binds too weakly or not at all. In rev-vdW-DF2, 7 differences between them of over 0.2 eV (0.61 on average) were 25% off, and 100% had the right sign. So rev-vdW-DF2 missed our pass mark (0.2 eV and 25%, with differences under 50% off and 85% right in sign). Trends between faces are barely tested. No measured case had a halogen, a precursor or a large ligand, or was on Mo or a compound."], "this_network": {"fragments": 84, "steps": {"with a saddle": 111, "with no saddle on their lowest proposed path": 1, "with an estimated top": 2}, "layers": 11}, "how_steps_are_given": "Each functional's list is the reaction energy and the barrier (electronic, in eV), and log10 of the rate constant per second at 200, 300 and 400 °C. All are for the bare face, and count from reactants that lie apart, so crowding changes them. A rate is the constant times each reactant's coverage, and a landing's is for one site at its dose's pressure. The bonds and the prefactor are rev-vdW-DF2's, and the prefactor goes with the electronic barrier at 300 °C. The lists of fastest steps rank only scissions, chosen transfers and desorption, and not additions or most other reverse steps, which may be faster.", "cycle": {"simulation": "rev-vdW-DF2's at 350 °C", "outcome": "self-limited growth, with solid C favoured", "its last cycle's balance for each Ir atom, to two figures, without traces but with side reactions, which an endless supply of gas can make huge": "Ir(EtCp)(CO)2(g) → Ir(s) + cyclo[C(CHCH3)CHCHCHCH](g) + 2 CO(g) + 0.5 H2(g)", "doubt": "For its gases to leave at 350 °C, the model's crowding has to weaken their binding: cyclo[C(CHCH3)CHCHCHCH]'s by at least 1.1 eV. On a real face they may stay, or react in another way.", "route": "One closed route along that cycle's net flows, for one unit of Ir. Others run beside it, so its net reaction needn't be the balance. On balance this route takes up no CH3CH2OH.", "net": {"reaction": "Ir(EtCp)(CO)2(g) → Ir(s) + cyclo[C(CHCH3)CHCHCHCH](g) + 2 CO(g) + 1/2 H2(g)", "electronic energy, and free energy at 200, 300 and 400 °C with each gas at 1 bar, in eV": {"rev-vdW-DF2": [2.37, 0.34, -0.03, -0.39], "r²SCAN+rVV10": [2.62, 0.59, 0.22, -0.14], "optB88-vdW": [2.28, 0.25, -0.11, -0.48], "RPBE": [2.29, 0.26, -0.11, -0.47]}, "agreement": "The functionals disagree on the sign at 300 °C, where they differ by up to 0.33 eV, or 281% of its mean size.", "by_other_methods": {"about": "Enthalpy at 298 K, partly from measurement. The gases and the solid's free atoms are in each method, in Gaussians, with rev-vdW-DF2's vibrations. The atoms condense by their elements' measured enthalpies of sublimation (CRC Handbook, 2000), and a compound forms from its elements in rev-vdW-DF2. It has no spin–orbit coupling, whose lowering of a heavy atom would put deposition further downhill. No rate or simulation uses it. Against the tabulated enthalpies of 12 reductions of gaseous halides and oxides by H₂, the mean absolute error was 0.46 eV (20% of the mean size) in ωB97M-V, 0.55 (23%) in ωB97M(2) and 0.35 (15%) in CCSD(T). So ωB97M-V missed our pass mark (0.5 eV and 15%). On the 26 reactions by which the slabs' methods were checked, the mean absolute error was 0.72 eV (21% of the mean size) in ωB97M-V, 0.85 (25%) in ωB97M(2) and 0.32 (9.4%) in CCSD(T). On the 3 that burn ligands, the mean absolute error was 1.68 eV (2.7% of the mean size) in ωB97M-V, 1.68 (2.7%) in ωB97M(2) and 0.32 (2.1%) in CCSD(T) (on the 1 that gave a value). No scored case had Rh or Ir.", "enthalpy_at_25_°C_eV": {"CCSD(T)": 2.09, "ωB97M-V": 1.91, "ωB97M(2)": 2.76}}}, "doses": [{"dose": "Ir(EtCp)(CO)2", "sum": "Ir(EtCp)(CO)2(g) → Ir(s) + cyclo[C(CHCH3)CHCHCHCH](g) + 2 CO(g) + 1/2 H2(g)", "steps": [{"step": "Ir(EtCp)(CO)2(g) → Ir(EtCp)(CO)2*", "rev-vdW-DF2": [-3.63, 0.0, 3.6, 3.6, 3.6], "r²SCAN+rVV10": [-4.21, 0.0, 3.6, 3.6, 3.6], "optB88-vdW": [-3.58, 0.0, 3.6, 3.6, 3.6], "RPBE": [-1.08, 0.0, 3.6, 3.6, 3.6]}, {"step": "Ir(EtCp)(CO)2* → Ir(EtCp)(CO)* + CO*", "rev-vdW-DF2": [-0.57, 0.19, 10.5, 10.9, 11.3], "r²SCAN+rVV10": [-0.64, 0.17, 10.7, 11.2, 11.4], "optB88-vdW": [-0.61, 0.15, 11.0, 11.3, 11.6], "RPBE": [-1.18, 0.0, 13.0, 13.1, 13.1], "bonds_at_the_saddle": "Ir–C 2.38 Å", "log10_prefactor": 12.6}, {"step": "Ir(EtCp)(CO)* → Ir(EtCp)* + CO*", "rev-vdW-DF2": [-0.27, 0.07, 12.0, 12.1, 12.2], "r²SCAN+rVV10": [-0.31, 0.04, 12.3, 12.3, 12.4], "optB88-vdW": [-0.29, 0.05, 12.1, 12.2, 12.3], "RPBE": [-0.48, 0.05, 12.2, 12.3, 12.3], "bonds_at_the_saddle": "Ir–C 2.48 Å", "log10_prefactor": 12.7}, {"step": "Ir(EtCp)* → Ir(cyclo[C(CHCH3)CHCHCHCH])* + H*", "rev-vdW-DF2": [0.16, 0.78, 5.8, 7.0, 7.9], "r²SCAN+rVV10": [0.04, 0.83, 5.3, 6.6, 7.5], "optB88-vdW": [0.23, 0.81, 5.5, 6.8, 7.7], "RPBE": [0.61, 0.95, 4.0, 5.5, 6.6], "bonds_at_the_saddle": "C–H 1.87 Å", "log10_prefactor": 13.9}, {"step": "Ir(cyclo[C(CHCH3)CHCHCHCH])* → Ir* + cyclo[C(CHCH3)CHCHCHCH]*", "rev-vdW-DF2": [-0.03, 0.7, 2.7, 4.2], "r²SCAN+rVV10": [-0.05, 1.29, -0.6, 1.7, 3.3], "optB88-vdW": [0.04, 0.7, 2.7, 4.2], "RPBE": [0.49, -5.0, -2.0, 0.2], "bonds_at_the_saddle": "Ir–C 2.68 Å", "log10_prefactor": 13.0}, {"step": "cyclo[C(CHCH3)CHCHCHCH]* → cyclo[C(CHCH3)CHCHCHCH](g)", "rev-vdW-DF2": [3.68, 3.68, -19.0, -12.3, -7.5], "r²SCAN+rVV10": [4.26, 4.26, -25.1, -17.3, -11.8], "optB88-vdW": [3.48, 3.48, -16.8, -10.5, -6.0], "RPBE": [1.67, 1.67, 2.4, 5.4, 7.5], "log10_prefactor": 20.1}, {"step": "CO* → CO(g)", "times": "2", "rev-vdW-DF2": [2.18, 2.18, -6.5, -2.7, 0.0], "r²SCAN+rVV10": [2.43, 2.43, -9.2, -4.8, -1.8], "optB88-vdW": [2.13, 2.13, -6.0, -2.3, 0.4], "RPBE": [1.8, 1.8, -2.5, 0.7, 2.9], "log10_prefactor": 16.5}, {"step": "2 H* → H2*", "times": "1/2", "rev-vdW-DF2": [0.96, 1.01, 4.0, 6.0, 7.3], "r²SCAN+rVV10": [1.18, 1.19, 2.2, 4.4, 6.0], "optB88-vdW": [0.88, 0.95, 4.7, 6.5, 7.8], "RPBE": [0.77, 0.93, 4.9, 6.7, 7.9], "bonds_at_the_saddle": "H–H 0.76 Å", "log10_prefactor": 14.9}, {"step": "H2* → H2(g)", "times": "1/2", "rev-vdW-DF2": [0.05, 0.05, 11.1, 11.0, 11.0], "r²SCAN+rVV10": [0.06, 0.06, 11.0, 10.9, 10.9], "optB88-vdW": [0.06, 0.06, 11.0, 10.9, 10.9], "RPBE": [-0.02, 0.0, 11.8, 11.6, 11.5], "log10_prefactor": 11.4}, {"step": "Ir* → Ir(s)", "reaction_energy_eV": {"rev-vdW-DF2": -1.83, "r²SCAN+rVV10": -1.93, "optB88-vdW": -1.73, "RPBE": -1.72}}]}]}, "competing_reactions": {"fastest_steps_of_each_reactant_and_ligand": {"Ir(EtCp)(CO)2*": [{"step": "Ir(EtCp)(CO)2* → Ir(EtCp)(CO)* + CO*", "values": "as above"}, {"step": "Ir(EtCp)(CO)2* → Ir(CO)2* + (EtCp)*", "rev-vdW-DF2": [-0.22, 0.39, 9.1, 9.9, 10.4], "r²SCAN+rVV10": [-0.24, 0.41, 9.0, 9.7, 10.2], "optB88-vdW": [-0.21, 0.43, 8.7, 9.5, 10.0], "RPBE": [-0.48, 0.29, 10.2, 10.7, 11.1], "bonds_at_the_saddle": "Ir–C 2.39 Å", "log10_prefactor": 13.3}, {"step": "Ir(EtCp)(CO)2* → Ir(cyclo[C(CHCH3)CHCHCHCH])(CO)2* + H*", "rev-vdW-DF2": [-0.65, 0.57, 8.7, 9.5, 10.0], "r²SCAN+rVV10": [-0.85, 0.61, 8.2, 9.1, 9.7], "optB88-vdW": [-0.53, 0.59, 8.5, 9.3, 9.9], "RPBE": [-0.44, 0.62, 8.2, 9.0, 9.7], "bonds_at_the_saddle": "C–H 1.59 Å", "log10_prefactor": 14.5}, {"step": "Ir(EtCp)(CO)2* → Ir(EtCp)(CO)2(g)", "rev-vdW-DF2": [3.63, 3.63, -19.4, -12.6, -7.9], "r²SCAN+rVV10": [4.21, 4.21, -25.5, -17.7, -12.2], "optB88-vdW": [3.58, 3.58, -18.7, -12.1, -7.4], "RPBE": [1.08, 1.08, 7.8, 9.8, 11.2], "log10_prefactor": 19.4}], "CH3CH2OH*": [{"step": "CH3CH2OH* → CH3CH2OH(g)", "rev-vdW-DF2": [0.79, 0.79, 8.8, 10.1, 11.0], "r²SCAN+rVV10": [1.0, 1.0, 6.5, 8.3, 9.4], "optB88-vdW": [0.83, 0.83, 8.4, 9.8, 10.7], "RPBE": [-0.04, 0.0, 13.0, 13.1, 13.1], "log10_prefactor": 17.0}, {"step": "CH3CH2OH* → CH3CHOH* + H*", "rev-vdW-DF2": [-0.24, 0.66, 7.6, 8.6, 9.4], "r²SCAN+rVV10": [-0.35, 0.7, 7.2, 8.3, 9.1], "optB88-vdW": [-0.18, 0.75, 6.7, 7.9, 8.7], "RPBE": [0.0, 0.69, 7.4, 8.5, 9.2], "bonds_at_the_saddle": "C–H 1.60 Å", "log10_prefactor": 14.5}, {"step": "CH3CH2OH* → CH3CH2O* + H*", "rev-vdW-DF2": [0.1, 0.71, 7.0, 7.9, 8.6], "r²SCAN+rVV10": [0.02, 0.77, 6.2, 7.3, 8.1], "optB88-vdW": [0.11, 0.75, 6.5, 7.6, 8.3], "RPBE": [0.3, 0.74, 6.6, 7.6, 8.4], "bonds_at_the_saddle": "O–H 1.45 Å", "log10_prefactor": 14.1}], "(EtCp)*": [{"step": "(EtCp)* → cyclo[C(CHCH3)CHCHCHCH]* + H*", "rev-vdW-DF2": [-0.56, 0.42, 9.7, 10.3, 10.8], "r²SCAN+rVV10": [-0.69, 0.35, 10.5, 10.9, 11.3], "optB88-vdW": [-0.5, 0.51, 8.7, 9.5, 10.0], "RPBE": [-0.36, 0.56, 8.2, 9.0, 9.7], "bonds_at_the_saddle": "C–H 1.39 Å", "log10_prefactor": 14.0}], "CO*": [{"step": "CO* → CO(g)", "values": "as above"}, {"step": "CO* → C* + O*", "rev-vdW-DF2": [1.25, 3.12, -20.5, -14.8, -10.8], "r²SCAN+rVV10": [1.18, 3.24, -21.8, -15.9, -11.8], "optB88-vdW": [1.36, 3.23, -21.7, -15.8, -11.7], "RPBE": [1.66, 3.49, -24.5, -18.1, -13.6], "bonds_at_the_saddle": "C–O 1.82 Å", "log10_prefactor": 12.6}]}, "the_precursor_alone": {"about": "One dose and purge of the precursor on the clean face at 400 °C, in rev-vdW-DF2's simulation.", "gases_given_off_less_taken_up_per_nm2": {"CO(g)": 47, "Ir(EtCp)(CO)2(g)": -23, "cyclo[C(CHCH3)CHCHCHCH](g)": 20, "H2(g)": 19, "C2H2(g)": 0.14}, "left_on_each_nm2": {"CCHCHCCHC*": 2.3, "CCHCHC(C)CHC*": 1.0}, "one_of_its_routes": "Ir(EtCp)(CO)2(g) → Ir(s) + cyclo[C(CHCH3)CHCHCHCH](g) + 2 CO(g) + 1/2 H2(g)", "steps": [{"step": "Ir(EtCp)(CO)2(g) → Ir(EtCp)(CO)2*", "values": "as above"}, {"step": "Ir(EtCp)(CO)2* → Ir(EtCp)(CO)* + CO*", "values": "as above"}, {"step": "Ir(EtCp)(CO)* → Ir(EtCp)* + CO*", "values": "as above"}, {"step": "Ir(EtCp)* → Ir(cyclo[C(CHCH3)CHCHCHCH])* + H*", "values": "as above"}, {"step": "Ir(cyclo[C(CHCH3)CHCHCHCH])* → Ir* + cyclo[C(CHCH3)CHCHCHCH]*", "values": "as above"}, {"step": "cyclo[C(CHCH3)CHCHCHCH]* → cyclo[C(CHCH3)CHCHCHCH](g)", "values": "as above"}, {"step": "CO* → CO(g)", "times": "2", "values": "as above"}, {"step": "2 H* → H2*", "times": "1/2", "values": "as above"}, {"step": "H2* → H2(g)", "times": "1/2", "values": "as above"}, {"step": "Ir* → Ir(s)", "values": "as above"}]}, "by_thermodynamics": {"about": "Each reactant's most favourable overall reaction by itself or with the film, whatever its rate, among the calculated solids and this network's gases, by rev-vdW-DF2's free energy at 300 °C.", "Ir(EtCp)(CO)2": {"reaction": "Ir(EtCp)(CO)2(g) → Ir(s) + 23/4 C(s) + CO2(g) + 9/4 CH4(g)", "electronic energy, and free energy at 200, 300 and 400 °C with each gas at 1 bar, in eV": {"rev-vdW-DF2": [-3.76, -4.97, -5.19, -5.4], "r²SCAN+rVV10": [-3.87, -5.07, -5.3, -5.51], "optB88-vdW": [-3.78, -4.99, -5.21, -5.42], "RPBE": [-2.79, -4.0, -4.22, -4.43]}, "agreement": "The functionals agree on the sign at 300 °C, where they differ by up to 1.08 eV, or 22% of its mean size."}, "CH3CH2OH": {"reaction": "CH3CH2OH(g) → 1/2 CO2(g) + 3/2 CH4(g)", "electronic energy, and free energy at 200, 300 and 400 °C with each gas at 1 bar, in eV": {"rev-vdW-DF2": [-0.68, -1.36, -1.48, -1.6], "r²SCAN+rVV10": [-0.68, -1.36, -1.48, -1.6], "optB88-vdW": [-0.71, -1.4, -1.52, -1.63], "RPBE": [-0.92, -1.61, -1.72, -1.84]}, "agreement": "The functionals agree on the sign at 300 °C, where they differ by up to 0.24 eV, or 15% of its mean size."}}, "decomposition_in_the_gas": {"method": "Single points in Gaussian bases in our DFT code, on PBE0-D3(BJ) structures, for the single steps that a search with the learned potential OrbMol-v2 found likeliest. Saddles have transition-state theory's rates, and bonds that break without one a ceiling, from rejoining at every collision. The rates are for 10 Pa of the vapour in 100 Pa of N2, and are forward ones alone, so less is lost where the products rejoin. Surfaces, chains and routes of several steps aren't counted, and can be far faster. Against 5 measured rates of silanes' and aluminium alkyls' eliminations at high pressure, the rates were off by a mean factor of 18.1 in ωB97M-V, 19.8 in PBE0-D3(BJ) and 86.0 in r²SCAN-D4. As free-energy barriers, in ωB97M-V, 8 differences between them of over 0.2 eV (0.68 on average) were 29% off, and 100% had the right sign. So ωB97M-V missed our pass mark (tenfold, with differences under 50% off and 85% right in sign). No transition metal's rate was checked, nor the slowing at low pressure. These rates aren't in the simulation.", "Ir(EtCp)(CO)2": {"fastest_at_400_°C": "Ir(EtCp)(CO)2 → Ir(EtCp)(CO) + CO", "doubts": ["Some of these results are doubtful; see the notes after them."], "log10 of a ceiling on the calculated channels' forward rate per second at 200, 300 and 400 °C": {"ωB97M-V": [-11.0, -5.8, -2.2], "PBE0-D3(BJ)": [-13.9, -8.2, -4.2], "r²SCAN-D4": [-14.0, -8.2, -4.2], "ωB97M(2)": [-13.7, -8.0, -4.0], "CCSD(T)": [-12.3, -6.9, -3.1]}, "notes_on_the_results": {"doubts": ["The fastest channel, Ir(EtCp)(CO)2 → Ir(EtCp)(CO) + CO, needs a change of spin, so its real rate may be lower by many powers of ten."]}}, "CH3CH2OH": {"fastest_at_400_°C": "CH3CH2OH → C2H4 + H2O", "log10 of the calculated channels' forward rate per second at 200, 300 and 400 °C": {"ωB97M-V": [-16.4, -11.2, -7.5], "PBE0-D3(BJ)": [-16.1, -10.9, -7.2], "r²SCAN-D4": [-14.7, -9.7, -6.2], "ωB97M(2)": [-16.9, -11.6, -7.8], "CCSD(T)": [-17.1, -11.8, -7.9]}}}}, "simulated_growth": {"about": "Simulated every 25 °C. Growth is the metal's atoms a nm² in the last cycle, and counts from 0.15. It's unlimited, as in chemical vapour deposition, if it's over 30 or if a dose of the precursor by itself still deposits over a quarter as much after 200 to 1,900 s of it, on the shared steps, which lack any traps or routes that this cycle's add. That deposit may then still be changing, by tenfold or more. What one reactant deposits otherwise is named at about that share, and etching is a net loss of the metal. Such rates assume an endless supply of gas. Self-limited growth needn't be saturated, since the cycle may clear the residues that stop a reactant by itself. A window is where growth is self-limited, the metal's share of the deposit is within 9 at.% of the film's, the precursor doesn't go on depositing with its residues, and no foreign solid is named. One is named only if it's favoured at the end of every dose (in unlimited growth, of the precursor's), among the elements and the incomplete set of compounds, nearly all binary, that were calculated. The face also has to hold over one atom a nm² of each of its foreign elements, even if only in whole ligands, so a solid may be favoured within a window too. Of several, the one that gains most for each of its atoms is named, though another may be more stable. Where the cycles swing, and no solid passes that test in all of them, one that passes it in over half of them is named. Wherever growth passed those tests as self-limited, up to five cycles were also run with the precursor's dose 100 times as long, and likewise with that of any co-reactant with Al or Zn. The precursor's part of a deposit is its metal, and that co-reactant's is all the rest. Unless that part was then under 4.5 atoms a nm², or under 7.5 times the usual growth, whole runs followed with the dose 10 and 100 times as long, and one that swings gives its mean. A rise from one length to the next is steep if each usual dose's length adds over 0.15 atoms a nm², and over a quarter of the usual growth. Growth doesn't count as self-limited where that part passes 45 atoms a nm² (80 for the precursor on a metal, with a co-reactant of Si or B, or with one of Al or Zn where the precursor alone deposits under 0.15) with or after a steep rise, even if it then levels off. Where the hundredfold dose gave under 45, but over 13.5 and over 22.5 times the usual growth, a dose 1,000 times as long was run too, which counts only if its own rise is steep. All those runs start from the clean face, which a longer dose can poison sooner, so a rise can be missed. The amounts are given up to 400 °C, and not for the further runs. All four functionals put every checked deposition from a halide, a carbonyl or RuO4 too far uphill, by about half of its enthalpy's mean size, so a lack of growth, or etching, may be false even where they agree.", "doubt": "At 575 °C in rev-vdW-DF2; 650 °C in r²SCAN+rVV10 the deposit rises in step with the precursor's dose, though the precursor alone deposits almost nothing. That run has only the shared steps, and may crowd the precursor's own O, N or Si differently, so either result may be false. As the precursor lands, a ligand already lets go of much of its hold on the metal, so its binding includes that, and its first barriers aren't those of the whole molecule. Whether a search finds such a form is partly chance, and can make similar precursors' binding differ by over 2 eV. The precursor's carbon has no sink in the model's main runs, so any that stays shuts the face, and limits the growth by assumption. A lack of deposition by the precursor alone, or a window's upper end, is therefore no sign that it's stable. In the other limit, if its carbon can also become graphite with no barrier, which may be too easy, the precursor alone first goes on depositing at 225 °C in rev-vdW-DF2. Only bare C atoms and chains become graphite, so any other fragments can jam the face, and delay that by over 100 K. Growth counts as self-limited at 300 to 375 and 550 °C in rev-vdW-DF2; 325 to 425 °C in optB88-vdW, though it's unlimited at a lower temperature. Only thresholds tell the two apart, so it may still rise in step with the dose. ", "rev-vdW-DF2": {"outcomes": {"50 to 225 °C": "no growth of Ir, with solid C favoured", "250 to 275 °C": "unlimited growth, with solid C favoured", "300 to 375 °C": "self-limited growth, with solid C favoured", "400 to 525 °C": "no growth of Ir, with solid C favoured", "550 °C": "self-limited growth, with solid C favoured", "575 °C": "growth, with solid C favoured; the deposit rises steeply with a longer dose of Ir(EtCp)(CO)2, to several layers", "600 to 650 °C": "unlimited growth, with solid C favoured"}, "°C": [100, 150, 200, 250, 300, 350, 400], "Ir in a cycle": [0, 0, 0.039, 0.35, 1.7, 0.36, 0], "Ir from the precursor alone, with no sink for its carbon": [0, 0.0062, 0.027, 0.28, 0.052, 0, 0], "Ir from the precursor alone, if its residues can form solids, and its carbon graphite, with no barrier": [0, 0.0062, 0.029, 0.74, 1.4, 2.1, 43], "atoms a nm² in a cycle with longer doses of Ir(EtCp)(CO)2": {"300 °C, where a longer dose's amounts are still changing": {"times as long": [1, 10, 100], "Ir": [1.7, 1.4, 0.97]}, "325 °C, where a longer dose's amounts are still changing": {"times as long": [1, 10, 100], "Ir": [1.4, 0.5, 0]}}, "still_changing_in_the_last_cycle": "225 and 275 to 375 °C", "earlier_cycles_that_did_grow_where_the_last_doesn't,_if_ten_or_more": {"225 °C": 71, "400 °C": 21}, "where_the_layer_swings_from_cycle_to_cycle_so_that_the_last_ones'_mean_is_given": "550 to 575 °C", "C left in broken ligands by its first dose": [13, 20, 20, 20, 20, 20, 21], "at_225_°C_where_the_cycles_give_no_growth": {"left_on_each_nm2": {"CCHCHC(C)CHC*": 2.8, "CCHCHCCHC*": 0.13}, "most_limiting_step": "None was confirmed. Making Ir(cyclo[C(CHCH3)CHCHCHCH])* → Ir* + cyclo[C(CHCH3)CHCHCHCH]* ten times faster both ways raises the growth a few cycles later from 0.13 to 0.45, the most of 7 tried that pile up no residue, but that gain fades. Over the last 20 of 200 more cycles the mean growth is 0.12 with that haste, and 0.11 without. No other step was followed so long."}}, "r²SCAN+rVV10": {"outcomes": {"50 to 75 °C": "no growth of Ir", "100 to 625 °C": "no growth of Ir, with solid C favoured", "650 °C": "growth, with solid C favoured; the deposit rises steeply with a longer dose of Ir(EtCp)(CO)2, to several layers"}, "°C": [100, 150, 200, 250, 300, 350, 400], "Ir in a cycle": [0, 0, 0, 0.025, 0.13, 0.066, 0.037], "Ir from the precursor alone, with no sink for its carbon": [0.0088, 0, 0, 0.018, 0.029, 0.014, 0], "Ir from the precursor alone, if its residues can form solids, and its carbon graphite, with no barrier": [0.0088, 0, 0, 0.03, 0.16, 8.4, 0.91], "still_changing_in_the_last_cycle": "300 to 375 °C", "earlier_cycles_that_did_grow_where_the_last_doesn't,_if_ten_or_more": {"300 °C": 85, "325 °C": 84, "350 °C": 55, "375 °C": 30}, "where_the_layer_swings_from_cycle_to_cycle_so_that_the_last_ones'_mean_is_given": "625 to 650 °C", "C left in broken ligands by its first dose": [13, 15, 20, 20, 20, 20, 21], "at_400_°C_where_the_cycles_give_no_growth": {"left_on_each_nm2": {"CCHCHCCHC*": 3.3, "CCHCHC(C)CHC*": 0.25}, "most_limiting_step": "cyclo[C(CHCH3)CHCHCHCH]* → cyclo[C(CHCH3)CHCHCHCH](g), in the dose and purge of Ir(EtCp)(CO)2. Its barrier on the bare face is 4.26 eV. Made ten times faster both ways, it raises the growth a few cycles later from 0.037 to 0.32, the most of 8 tried that pile up no residue. Over the last 20 of 200 more cycles the mean growth is 0.089 with that haste, and 1.3e-05 without."}}, "optB88-vdW": {"°C": [100, 150, 200, 250, 300, 350, 400], "Ir in a cycle": [0.041, 0.055, 0.47, 5.6, 26, 9.9, 4.1], "Ir from the precursor alone, with no sink for its carbon": [0.026, 0.037, 0.37, 3.9, 9.9, 0, 0], "Ir from the precursor alone, if its residues can form solids, and its carbon graphite, with no barrier": [0.026, 0.037, 0.37, 4.9, 18, 210, 350], "atoms a nm² in a cycle with longer doses of Ir(EtCp)(CO)2": {"325 °C, where a longer dose's amounts are still changing": {"times as long": [1, 10, 100], "Ir": [25, 27, 25]}, "350 °C, where a longer dose's amounts are still changing": {"times as long": [1, 10, 100], "Ir": [9.9, 17, 30]}, "375 °C, where a longer dose's amounts are still changing": {"times as long": [1, 10, 100], "Ir": [6.5, 11, 0]}}, "still_changing_in_the_last_cycle": "75 to 150, 225 to 425 and 550 °C", "earlier_cycles_that_did_grow_where_the_last_doesn't,_if_ten_or_more": {"100 °C": 33, "125 °C": 34, "150 °C": 28, "175 °C": 34}, "C left in broken ligands by its first dose": [11, 17, 19, 19, 19, 20, 21], "at_175_°C_where_the_cycles_give_no_growth": {"left_on_each_nm2": {"CCHCHC(C)CHC*": 2.8}, "most_limiting_step": "None was confirmed. Making Ir(cyclo[C(CHCH3)CHCHCHCH])(CO)2* → Ir(CO)2* + cyclo[C(CHCH3)CHCHCHCH]* ten times faster both ways raises the growth a few cycles later from 0.12 to 1, the most of 8 tried that pile up no residue, but that gain fades. Over the last 20 of 200 more cycles the mean growth is 0.12 with that haste, and 0.1 without. No other step was followed so long."}}, "RPBE": {"outcomes": {"50 to 75 °C": "no growth of Ir", "100 to 275 °C": "no growth of Ir, with solid C favoured", "300 to 650 °C": "unlimited growth, with solid C favoured"}, "°C": [100, 150, 200, 250, 300, 350, 400], "Ir in a cycle": [0, 0, 0, 0.0088, 0.24, 1.9, 4.4], "Ir from the precursor alone, with no sink for its carbon": [0, 0, 0, 0, 0.078, 1.1, 4.4], "Ir from the precursor alone, if its residues can form solids, and its carbon graphite, with no barrier": [0, 0, 0, 0, 0.078, 1.1, 6.2], "C left in broken ligands by its first dose": [0, 0.056, 0.37, 1.6, 5.1, 6.5, 1.2], "at_275_°C_where_the_cycles_give_no_growth": {"left_on_each_nm2": {"Ir(EtCp)*": 1.4, "Ir(cyclo[C(CHCH3)CHCHCHCH])*": 0.94}, "most_limiting_step": "Ir(cyclo[C(CHCH3)CHCHCHCH])* → Ir* + cyclo[C(CHCH3)CHCHCHCH]*, in the dose and purge of CH3CH2OH. Made ten times faster both ways, it raises the growth a few cycles later from 0.05 to 0.27, the most of 7 tried that pile up no residue. Over the last 20 of 200 more cycles the mean growth is 0.26 with that haste, and 0.05 without. It makes a bare adatom, which real growth may not need."}}, "rev-vdW-DF2, if every adsorbate crowds every other": {"50 to 75 °C": "no growth of Ir", "100 to 175 °C": "unlimited growth, with solid C favoured", "200 °C": "no growth of Ir, with solid C favoured", "225 to 275 °C": "unlimited growth, with solid C favoured", "300 °C": "growth, with solid C favoured; the deposit rises steeply with a longer dose of Ir(EtCp)(CO)2, to several layers", "325 to 375 °C": "self-limited growth, with solid C favoured", "400 to 475 °C": "no growth of Ir, with solid C favoured", "500 to 650 °C": "unlimited growth, with solid C favoured"}}, "one_simulated_cycle": {"about": "Cycle 100 of rev-vdW-DF2's simulation at 350 °C, on each nm². Only the largest amounts are given.", "doses": [{"dose": "Ir(EtCp)(CO)2", "gases_given_off_less_taken_up": {"CO(g)": 0.73, "Ir(EtCp)(CO)2(g)": -0.36, "cyclo[C(CHCH3)CHCHCHCH](g)": 0.36, "H2(g)": 0.18}, "left_after_its_purge": {"CCHCHCCHC*": 3.2, "CCHCHC(C)CHC*": 0.28}}, {"dose": "CH3CH2OH", "gases_given_off_less_taken_up": {}, "left_after_its_purge": {"CCHCHCCHC*": 3.2, "CCHCHC(C)CHC*": 0.28}}]}, "simulated_window_up_to_400_°C": {"rev-vdW-DF2": "none", "r²SCAN+rVV10": "none", "optB88-vdW": "none", "RPBE": "none", "agreement": "No functional has one.", "rev-vdW-DF2, if every adsorbate crowds every other": "none", "self-limited growth, without the window's other conditions": {"rev-vdW-DF2": "300 to 375 °C", "r²SCAN+rVV10": "none", "optB88-vdW": "325 to 400 °C", "RPBE": "none"}}}